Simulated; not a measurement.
{"formula": "Cs2KFeCl6", "space_group": "Fm-3m", "property": "effective masses", "method": {"name": "r²SCAN+U+rVV10 without spin–orbit coupling or phonons, as the bare bands' conductivity masses, averaged over each edge's carriers at 300 K", "program": "The DFT code and BoltzTraP2 26.3.1"}, "notes": ["The distance to the next band is the least at one k-point, among the states within 0.1 eV of the edge.", "The masses are averaged over magnetic domains.", "Spin–orbit coupling splits a degenerate valence top, and in our tests on nine cubic crystals made the holes' density-of-states mass 1.8 times lighter.", "The moments are held in their order, which a real crystal may have lost at 300 K. Another order, even of nearly the same energy, can halve or double a heavy mass.", "These masses can depend strongly on the U, and with the same U two codes differed by a quarter in one of our tests. Real carriers in such a crystal may hop as small polarons, which are left out.", "The remaining notes are on the crystal's structure and ground state.", "In our tests on five chlorides and bromides, the gap in r²SCAN with a U was up to 1.5 eV too narrow.", "r²SCAN+U+rVV10 can choose the wrong magnetic order, or give one to a crystal that really has none."], "caution": "Some of these results are doubtful; see the notes after them.", "structure": {"cell": {"a": 10.635}, "sites": [["Cs", "8c", 0.25, 0.25, 0.25], ["K", "4a", 0, 0, 0], ["Fe", "4b", 0.5, 0.5, 0.5], ["Cl", "24e", 0.2754, 0, 0]], "relaxed_in": "r²SCAN+U+rVV10 (U = 2.5 eV on Fe)", "starting_structure": "a calculated one from the Open Quantum Materials Database"}, "values": {"electron_mass_mₑ": 29, "electron_density_of_states_mass_mₑ": 23, "effective_density_of_conduction_states_at_300_K_per_cm3": 2.8e+21, "distance_to_the_next_conduction_band_of_its_spin_eV": 0.0, "hole_mass_mₑ": 4.6, "hole_density_of_states_mass_mₑ": 12, "effective_density_of_valence_states_at_300_K_per_cm3": 1e+21, "distance_to_the_next_valence_band_of_its_spin_eV": 0.0}, "ground_state": {"method": "r²SCAN+U+rVV10", "program": "dft", "energy_above_hull_meV_per_atom": 4, "magnetic_order": "antiferromagnetic"}, "notes_on_the_results": {"notes": ["Three bands of one spin meet at the valence top, to within 5 meV.", "The magnetic cell is twice as large as the crystal's primitive cell. That folds the bands, so the next band can be the same one, brought from another wavevector."], "on_the_method": {"known_error": "We have no test on magnets or on bands as narrow as its electrons' and holes', whose masses depend strongly on the functional and the U, and whose real carriers often hop as small polarons."}}, "run_times": {"this_property": ["r²SCAN+U+rVV10 single point with band energies, 6 runs (20 atoms, 64 k-points, spin-polarised): from 10 s (bands at 16 k-points) to 3.2 min (bands at 320 k-points) on 16 vCPUs, summing to 8.7 min.", "BoltzTraP2, band interpolation and Boltzmann transport (20 atoms, 34 bands, 251 irreducible k-points): 6 s on 4 vCPUs (AMD EPYC).", "Together these used 2.3 vCPU-hours."]}}